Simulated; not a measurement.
{"material": "amorphous In₄₉Ge₂₉Zn₁₄Sn₈ oxide", "family": "amorphous oxide semiconductors", "design": {"base": "In", "second": "Sn", "second_percent": 8, "third": "Ge", "third_percent": 29, "fourth": "Zn", "fourth_percent": 14}, "nominal_atomic_percent": {"Ge": 11.09, "In": 18.74, "O": 61.76, "Sn": 3.06, "Zn": 5.35}, "method": "One cell of this glass, which learned potentials quenched from the melt and DFT then relaxed. One cell's values scatter about the glass's. Springs kept the hot anions from pairing. So fast a quench leaves more disorder than a real glass has, and the composition may really crystallise or unmix. VASP then calculated the cells in r²SCAN+rVV10 at one k-point, without spin. A cell counts as relaxed if no force is over 0.15 eV/Å. A learned potential proposes how the ions follow a strain or a field, and directions in which it slides are pinned. That can leave one cell's modulus a fifth too high. The moduli are Voigt's averages, an upper bound. Neighbours are counted within 1.32 times the cation's usual distance to its three nearest anions, and their means are over the cations. The mean bond length averages each kind of bond's median. The formation energy is from the elements' crystals and molecules, whose runs had their own cutoff and k-meshes, with no correction. The electrons' responses are plain r²SCAN's. The spectrum is of independent electrons on a finer mesh, with the empty bands raised by HSE06's shift. Tauc's line is fitted where α is 30,000 to 200,000 per cm, and no gap is given where it ends well below the cells' lowest transitions. The index is at 633 nm, from ε∞ in a finite field, with that spectrum's dispersion.", "check_against_measurements": {"summary": "Against measurements on dense films and bulk glasses of oxides and oxynitrides, this method's mean error, and its root-mean-square error in a change, were: density 1% low and 5% (45 cases); Young's modulus 18% low and 21% (29 cases); index 1% high and 3% (34 cases); dielectric constant κ 3% low and 37% (76 cases); Tauc gap 13% low and 23% (31 cases, and 1 with no value). Over amorphous materials of all sorts, they were 1% high and 2% for 50 bond lengths, and 1% high and 13% for 53 coordination numbers. No formation energy or thermal conductivity was compared.", "properties": {"density": {"bar": "met", "least_change_taken_as_resolved": "12%"}, "Young's modulus": {"bar": "missed, with an error in a change of 21% (23% among films), against a bar of 11% and 64% for predicting no change", "least_change_taken_as_resolved": "26%"}, "refractive index": {"bar": "missed, with an error in a change of 4.1% among films, against a bar of 3.5% and 19% for predicting no change", "least_change_taken_as_resolved": "7%"}, "dielectric constant κ": {"bar": "missed, with an error in a change of 37% (45% among films), against a bar of 15% and 90% for predicting no change", "least_change_taken_as_resolved": "57%"}, "mean bond length": {"bar": "missed, with an error in a change of 2.7% among films, against a bar of 2% and 22% for predicting no change", "least_change_taken_as_resolved": "4%"}, "mean coordination number": {"bar": "missed, with an error in a change of 13% (15% among films), against a bar of 10% and 69% for predicting no change", "least_change_taken_as_resolved": "17%"}}}, "atoms_in_the_cell": {"Ge": 11, "In": 20, "O": 64, "Sn": 3, "Zn": 6}, "density_g_per_cm3": 5.897, "youngs_modulus_gpa": 94.833, "mean_coordination": 5.1, "mean_bond_length_angstrom": 2.037, "formation_energy_ev_per_atom": -1.729, "bulk_modulus_gpa": 95.922, "shear_modulus_gpa": 35.512, "failures": [], "structure_from_the_learned_potential": {"cubic_cell_side_angstrom": 11.128, "positions_angstrom": {"Ge": [[7.059, 1.075, 9.638], [9.708, 2.373, 9.521], [7.715, 6.85, 9.103], [7.83, 9.386, 4.334], [3.176, 8.458, 7.27], [10.443, 7.612, 7.714], [4.285, 6.263, 3.552], [0.562, 1.611, 5.872], [5.857, 2.149, 7.055], [3.376, 4.324, 10.201], [0.626, 3.359, 3.192]], "In": [[7.554, 6.181, 4.641], [6.198, 8.868, 6.952], [9.826, 8.645, 10.892], [2.111, 8.95, 4.095], [3.999, 1.134, 9.964], [8.924, 0.082, 7.077], [8.365, 0.511, 1.498], [3.575, 3.426, 5.094], [4.173, 7.41, 10.281], [9.706, 4.687, 7.063], [5.135, 5.681, 7.326], [3.416, 0.419, 6.32], [8.514, 2.475, 4.688], [1.353, 2.426, 8.403], [0.682, 10.27, 8.597], [10.293, 7.662, 3.253], [6.502, 4.171, 10.424], [10.845, 11.073, 3.428], [5.237, 9.146, 2.205], [0.877, 1.015, 0.294]], "O": [[8.874, 6.696, 7.753], [10.155, 0.962, 8.539], [5.064, 1.562, 5.456], [11.021, 7.768, 1.283], [8.761, 7.909, 4.688], [2.928, 10.866, 4.408], [3.306, 5.37, 2.396], [2.503, 7.54, 0.472], [3.866, 5.571, 5.139], [1.194, 6.963, 3.471], [8.728, 6.176, 2.729], [5.097, 3.74, 6.697], [4.54, 7.607, 8.01], [7.654, 10.025, 5.982], [1.964, 0.672, 9.323], [6.744, 5.443, 8.751], [0.189, 4.796, 2.05], [6.162, 9.1, 4.119], [10.265, 9.344, 7.403], [0.147, 2.66, 10.254], [2.286, 7.797, 5.929], [4.741, 1.004, 7.935], [3.802, 5.627, 9.158], [6.464, 2.606, 8.917], [9.955, 0.979, 5.415], [2.359, 2.288, 6.374], [2.289, 8.939, 8.646], [8.447, 4.478, 5.442], [9.979, 3.182, 3.346], [1.65, 2.497, 1.996], [5.891, 0.546, 10.789], [7.544, 1.892, 6.503], [8.391, 1.828, 10.632], [1.621, 10.352, 2.222], [5.996, 5.987, 3.168], [0.912, 1.629, 4.14], [0.064, 9.279, 4.296], [8.793, 10.277, 3.177], [7.056, 8.377, 1.549], [8.441, 6.943, 10.702], [11.121, 6.297, 6.668], [4.817, 9.121, 0.05], [3.151, 3.024, 9.088], [4.022, 2.489, 3.231], [0.28, 10.151, 10.697], [2.961, 0.946, 0.604], [1.524, 4.198, 4.492], [2.111, 4.681, 0.177], [4.277, 9.672, 6.589], [7.472, 1.69, 3.042], [4.618, 3.454, 0.046], [6.94, 8.403, 8.918], [10.39, 0.894, 1.649], [11.102, 3.005, 6.899], [5.664, 6.111, 0.057], [3.829, 7.938, 3.246], [8.389, 10.172, 0.003], [6.366, 6.907, 6.17], [7.759, 4.497, 0.902], [1.157, 0.15, 6.708], [4.885, 0.019, 2.431], [7.404, 10.999, 8.485], [10.926, 7.673, 9.37], [9.152, 3.865, 8.862]], "Sn": [[1.545, 6.17, 1.539], [7.187, 6.433, 1.326], [3.002, 0.73, 2.626]], "Zn": [[6.652, 9.447, 10.715], [5.715, 1.261, 3.642], [9.37, 4.434, 1.962], [3.408, 3.535, 1.682], [1.487, 6.048, 5.231], [1.502, 9.13, 0.687]]}}, "structure_relaxed_by_dft": {"cubic_cell_side_angstrom": 11.108, "positions_angstrom": {"Ge": [[7.055, 1.048, 9.625], [9.687, 2.382, 9.519], [7.708, 6.813, 9.092], [7.836, 9.342, 4.325], [3.182, 8.448, 7.256], [10.414, 7.61, 7.667], [4.275, 6.256, 3.54], [0.564, 1.613, 5.862], [5.85, 2.141, 7.061], [3.361, 4.322, 10.17], [0.63, 3.355, 3.187]], "In": [[7.532, 6.206, 4.632], [6.202, 8.867, 6.965], [9.792, 8.638, 10.878], [2.112, 8.937, 4.089], [3.989, 1.105, 9.952], [8.909, 0.08, 7.052], [8.333, 0.519, 1.491], [3.561, 3.428, 5.095], [4.156, 7.408, 10.253], [9.666, 4.676, 7.046], [5.122, 5.675, 7.307], [3.406, 0.416, 6.328], [8.5, 2.48, 4.687], [1.338, 2.413, 8.398], [0.669, 10.233, 8.6], [10.287, 7.65, 3.254], [6.497, 4.144, 10.409], [10.819, 11.066, 3.426], [5.236, 9.126, 2.179], [0.881, 1.013, 0.31]], "O": [[8.86, 6.673, 7.733], [10.123, 0.961, 8.536], [5.063, 1.548, 5.465], [10.997, 7.755, 1.275], [8.803, 7.893, 4.743], [2.906, 10.857, 4.416], [3.296, 5.359, 2.383], [2.497, 7.528, 0.458], [3.874, 5.574, 5.138], [1.2, 6.95, 3.463], [8.706, 6.194, 2.726], [5.074, 3.729, 6.698], [4.553, 7.616, 8.011], [7.598, 10.051, 5.936], [1.949, 0.662, 9.319], [6.729, 5.408, 8.732], [0.182, 4.792, 2.05], [6.205, 8.895, 4.059], [10.235, 9.345, 7.345], [0.15, 2.663, 10.253], [2.274, 7.785, 5.924], [4.726, 0.977, 7.937], [3.778, 5.622, 9.113], [6.452, 2.585, 8.896], [9.942, 0.971, 5.392], [2.345, 2.294, 6.375], [2.307, 8.94, 8.642], [8.421, 4.486, 5.416], [9.962, 3.18, 3.353], [1.659, 2.498, 1.985], [5.887, 0.544, 10.794], [7.548, 1.901, 6.504], [8.365, 1.841, 10.629], [1.621, 10.339, 2.221], [5.984, 5.956, 3.15], [0.925, 1.639, 4.129], [0.071, 9.271, 4.287], [8.777, 10.233, 3.144], [7.04, 8.367, 1.458], [8.452, 6.896, 10.687], [11.101, 6.279, 6.643], [4.776, 9.135, 0.036], [3.14, 3.0, 9.08], [4.021, 2.487, 3.241], [0.264, 10.14, 10.691], [2.974, 0.94, 0.615], [1.534, 4.199, 4.489], [2.083, 4.687, 0.152], [4.281, 9.647, 6.539], [7.468, 1.695, 3.036], [4.608, 3.458, 0.045], [6.954, 8.382, 8.917], [10.36, 0.903, 1.645], [11.062, 3.008, 6.883], [5.649, 6.104, 0.044], [3.817, 7.933, 3.228], [8.377, 10.185, 11.086], [6.372, 6.902, 6.186], [7.74, 4.476, 0.91], [1.152, 0.148, 6.713], [4.903, 0.007, 2.477], [7.379, 10.956, 8.452], [10.904, 7.71, 9.328], [9.128, 3.877, 8.86]], "Sn": [[1.538, 6.158, 1.524], [7.171, 6.416, 1.319], [3.015, 0.724, 2.633]], "Zn": [[6.638, 9.415, 10.689], [5.716, 1.295, 3.657], [9.347, 4.432, 1.97], [3.421, 3.525, 1.675], [1.469, 6.038, 5.232], [1.49, 9.112, 0.694]]}}, "run_times": ["melt and quench on the learned potential PET-MAD-S 1.6 (with VASP's single points, to correct its pressure), 6 runs (97 to 104 atoms): 1,695 to 5,888 s each on 16 vCPUs (AMD EPYC, Intel Xeon).", "r²SCAN+rVV10 relaxation in VASP, 6 runs (97 to 104 atoms): 914 to 2,951 s each on 16 vCPUs (AMD EPYC, Intel Xeon).", "r²SCAN response to a field in VASP, 4 runs (97 to 104 atoms): 1,687 to 5,859 s each on 16 vCPUs (AMD EPYC, Intel Xeon).", "r²SCAN+rVV10 force constants in VASP, 4 runs (97 to 104 atoms): 1,349 to 2,254 s each on 16 vCPUs (AMD EPYC, Intel Xeon).", "r²SCAN+rVV10 elastic constants in VASP, 6 runs (97 to 104 atoms): 1,677 to 3,835 s each on 16 vCPUs (AMD EPYC, Intel Xeon).", "HSE06 levels in VASP, 4 runs (97 to 104 atoms): 203 to 347 s each on 16 vCPUs (Intel Xeon).", "r²SCAN optical spectrum in VASP, 4 runs (97 to 104 atoms): 1,738 to 3,006 s each on 16 vCPUs (AMD EPYC, Intel Xeon)."]}